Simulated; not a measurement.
{"formula": "PbWO4", "space_group": "I4_1/a", "property": "the bulk modulus, at the volume where the RPA's energy is least", "method": {"name": "the RPA on the bulk modulus, starting from the crystal as relaxed in r²SCAN", "program": "VASP 6.6.1; our DFT code", "by_quantity": ["bulk modulus: RPA"], "in_general": "Exact exchange plus correlation in the random-phase approximation (RPA), on r²SCAN's orbitals, at five volumes, without vibrations. The ground state's own method gives the curve's shape. Against measurements listed by Goldzak et al. (2022) and Levämäki et al. (2014), it missed on average by 2% for seven simple insulators, 4% for ten nonmagnetic transition metals and 7% for five soft metals. r²SCAN missed by 3, 8 and 6%. VASP gives the exchange and correlation energies, or our DFT code for a soft metal, and in a check the other repeats them. Our own scripts choose the cells, combine and extrapolate the runs, and fit the curve.", "caveats": ["VASP freezes the 4f shell of W, which can tilt the RPA's energy with the volume. In our tests at two volumes 15% apart, VASP favoured the smaller more than a second program, our DFT code, did, by 25 meV per atom in HfO₂, 11 in KTaO₃ and 15 in WO₃.", "The error allows for that.", "The error is judged from the energies' scatter and their changes with the settings, and from the error of the volume, on which a modulus depends steeply. It leaves out the RPA's own error."]}, "notes": ["VASP calculated the energy by the RPA, with exact exchange, on r²SCAN's orbitals, at 12.33, 13.63, 15.06, 16.64 and 18.39 Å³ per atom. The cell's shape changes as it does under a slight pressure in r²SCAN. At each volume, r²SCAN relaxed the atoms.", "VASP freezes the 4f shell of W, which can tilt the RPA's energy with the volume. In our tests at two volumes 15% apart, VASP favoured the smaller more than a second program, our DFT code, did, by 25 meV per atom in HfO₂, 11 in KTaO₃ and 15 in WO₃. The error allows for that.", "The error is judged from the energies' scatter and their changes with the settings, and from the error of the volume, on which a modulus depends steeply. It leaves out the RPA's own error. The calculations went as far as 27 k-points."], "structure": {"origin_choice": 2, "cell": {"a": 5.482, "c": 12.029}, "sites": [["Pb", "4a", 0, 0.25, 0.125], ["W", "4b", 0, 0.25, 0.625], ["O", "16f", 0.1412, 0.0182, 0.7073]], "relaxed_in": "r²SCAN", "starting_structure": "a measured one from the Crystallography Open Database"}, "values": {"bulk_modulus_by_the_RPA_in_GPa": 74}, "notes_on_the_results": {"notes": ["Bulk modulus by the RPA: 74 ± 7 GPa, at zero pressure and without vibrations. That is at 15.06 Å³ per atom, where its energy is least.", "From the same cells r²SCAN gives 75 GPa, at its own 15.06 Å³ per atom. The two methods' own moduli differ by no more than the error, so this doesn't settle which is the larger.", "At those volumes the RPA's energy lies 161, 38, 0, 28 and 114 meV per atom above the lowest of them, and r²SCAN's figures are 165, 38, 0, 32 and 117.", "r²SCAN's curve is scaled and tilted to fit the RPA's energies, which scatter about it by 2.6 meV per atom. The symmetry is kept, so nothing here tests whether the crystal is stable."], "on_the_method": {"uncertainty_of_the_calculation": {"bulk modulus": "6.2 GPa"}}}, "run_times": {"this_calculation": ["Our DFT code, r²SCAN relaxation in a fixed cell, 7 runs (12 atoms, 200 k-points): from 3 s (1 step) to 37 s (5 steps) on 16 vCPUs, summing to 1.9 min."]}}